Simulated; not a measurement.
{"film": "amorphous In–Ga–Zn oxide (In:Ga:Zn = 3:2:1)", "defect": "none", "method": "Plane-wave PAW DFT in VASP 6.6.1, with the potentials In_d, Ga_d_GW, Zn, O and H, at 450 eV, in a periodic amorphous cell of about 72 metal atoms, made self-consistent at the one k-point (¼, ¼, ¼). Each run begins with a rough one in PBEsol, which in a charged cell gives a BRMIX warning, as it starts from neutral atoms. Every run is a single point at a structure that r²SCAN relaxed in our DFT code, in a cell that a learned potential had quenched. r²SCAN and LAK are meta-GGAs, and HSE06 is a screened hybrid. A quadrupole coupling, as NMR sees it, is C_Q = eQV_zz/h, where V_zz is the largest principal value in size of the electric field gradient at the nucleus, with the atoms at rest and no spin. η is that tensor's asymmetry, from 0 to 1, and near 1 the sign of C_Q means little. Q is 2.85783 for ²H, −25.58 for ¹⁷O, 772 for ¹¹⁵In, 107 for ⁷¹Ga and 122 for ⁶⁷Zn, in mb (Pyykkö, Mol. Phys. 116, 1328, 2018), the last good to 8%. The cores are frozen, so their polarisation is left out. Semicore r²SCAN frees the s and p shells under the metals' d shells, with their _sv_GW potentials at 520 eV. In, Ga and Zn count as bonded to O within 2.65, 2.35 and 2.5 Å, and to H within 2.45, 2.2 and 2.25, and H to O within 1.3.", "film's_making": "The film is modelled by 8 cubic, periodic and stoichiometric cells of 174 atoms, with no surface and no hydrogen of their own. A learned potential cooled each from a melt, at 10 K/ps from 1,900 to 700 K, at no pressure. r²SCAN relaxed the cells to zero pressure, though a cube keeps a shear stress of about 1 GPa, and aged them: it put a vacancy (neutral, and +2) or a proton at each O, or a hydride beside each metal atom, relaxed, undid that and relaxed again, and kept any form that was over 0.04 eV lower with no O–O or metal–metal bond. A wider search can still find lower ones. A sputtered or ALD film isn't made so, and its structure may differ.", "known_errors": "Against PySCF's r²SCAN with all electrons in 11 small molecules, the gradients at In, Ga and Zn were on average 10 to 12% too small with the usual potentials, and 2 to 4% with semicore ones, which free the next s and p shells. With either they were about 4% too small at O, and 3% too large at H. In four cells of amorphous InGaZnO₄, semicore potentials raised In's by 10%, Ga's by 9% and Zn's by 4%. No value here is corrected for that. In five defects' cells with the usual potentials, a cutoff of 600 eV or four k-points moved an element's in r²SCAN by under 1% on average. No larger cell was tried, and no second code has repeated a film.", "lab_check": "Against seven measured couplings of Zn, Ga and O in crystalline oxides and hydroxides, r²SCAN's median miss was 20%, which misses our bar of 15%, LAK's 20% and HSE06's 18%. r²SCAN's were 20 to 26% too small at three Ga, 43% at the one Zn, and up to 17% too large at three O. With semicore potentials, which we tried afterwards, its median miss was 18%. We found none at In or H, or in a film.", "series": "Quadrupole couplings: perfect cells of amorphous In–Ga–Zn oxide (In:Ga:Zn = 3:2:1)", "cell": {"name": "cell 1", "atoms": "In36 Ga24 Zn12 O102", "side_Å": 13.07, "film's_density_g/cm³": 6.15}, "¹¹⁵In": {"columns": "the atom (and its neighbours), its shortest and longest bonds in Å, C_Q in MHz in r²SCAN, LAK, HSE06 and semicore r²SCAN, and η in r²SCAN", "rows": ["0 (6 O) 2.06 2.28 199 196 206 213 0.84", "1 (5 O) 2.08 2.19 188 185 198 206 0.77", "2 (6 O) 2.10 2.27 141 139 149 163 0.84", "3 (6 O) 2.08 2.46 259 256 272 282 0.17", "4 (6 O) 2.12 2.37 286 283 301 311 0.45", "5 (5 O) 2.00 2.51 -341 -338 -360 -362 0.62", "6 (6 O) 2.05 2.39 -220 -220 -232 -221 0.39", "7 (5 O) 2.00 2.58 -340 -338 -360 -350 0.23", "8 (5 O) 2.00 2.20 -150 -147 -159 -153 0.36", "9 (6 O) 2.12 2.56 145 145 152 165 0.90", "10 (6 O) 2.04 2.49 -355 -353 -374 -375 0.59", "11 (6 O) 2.11 2.44 -217 -214 -229 -228 0.89", "12 (6 O) 2.05 2.27 205 204 214 224 0.47", "13 (5 O) 2.09 2.23 285 281 298 316 0.19", "14 (6 O) 2.09 2.26 -159 -158 -167 -163 0.26", "15 (5 O) 2.08 2.32 -291 -288 -307 -308 0.27", "16 (5 O) 2.03 2.34 179 177 188 177 0.30", "17 (5 O) 2.03 2.36 -384 -380 -410 -411 0.17", "18 (6 O) 2.09 2.21 -85 -85 -91 96 0.98", "19 (5 O) 2.07 2.18 176 177 186 189 0.40", "20 (6 O) 2.17 2.29 80 79 86 101 0.96", "21 (5 O) 2.07 2.18 324 319 341 359 0.38", "22 (5 O) 2.05 2.29 202 201 212 224 0.69", "23 (5 O) 2.07 2.23 244 240 259 278 0.95", "24 (6 O) 2.11 2.34 -74 -74 -77 -77 0.84", "25 (5 O) 2.07 2.19 194 191 203 217 0.58", "26 (6 O) 2.08 2.42 -166 -165 -176 -174 0.44", "27 (5 O) 2.06 2.30 -153 -152 -162 -163 0.82", "28 (6 O) 2.03 2.61 -349 -347 -371 -370 0.38", "29 (5 O) 2.06 2.20 106 105 111 124 0.97", "30 (6 O) 2.11 2.39 166 165 175 182 0.46", "31 (5 O) 2.05 2.40 189 187 196 197 0.68", "32 (6 O) 2.08 2.45 119 118 126 126 0.42", "33 (6 O) 2.13 2.25 90 89 98 111 0.40", "34 (6 O) 2.00 2.41 161 161 169 -175 0.95", "35 (5 O) 2.09 2.27 268 263 285 308 0.72"], "mean_size_of_C_Q_MHz": {"all": {"r²SCAN": 208, "LAK": 206, "HSE06": 219, "semicore r²SCAN": 225}, "the 17 with 5 O": {"r²SCAN": 236, "LAK": 233, "HSE06": 249, "semicore r²SCAN": 255}, "the 19 with 6 O": {"r²SCAN": 183, "LAK": 182, "HSE06": 193, "semicore r²SCAN": 198}}}, "⁷¹Ga": {"columns": "the atom (and its neighbours), its shortest and longest bonds in Å, C_Q in MHz in r²SCAN, LAK, HSE06 and semicore r²SCAN, and η in r²SCAN", "rows": ["36 (4 O) 1.81 1.87 -15.5 -15.4 -16.2 -16.9 0.60", "37 (4 O) 1.81 1.89 -14.2 -14.3 -14.9 -15.4 0.45", "38 (4 O) 1.82 2.01 23.2 23.6 24.0 -24.9 0.97", "39 (5 O) 1.88 2.16 -14.9 -15.0 -15.2 -15.3 0.50", "40 (4 O) 1.79 1.90 -19.2 -19.2 -20.0 -20.6 0.79", "41 (5 O) 1.84 2.11 20.4 20.6 20.9 22.4 0.40", "42 (4 O) 1.82 1.89 -11.6 -11.6 -12.0 -12.6 0.80", "43 (4 O) 1.83 1.96 -24.4 -24.6 -25.5 -26.7 0.53", "44 (5 O) 1.86 2.09 -11.6 -11.8 -12.2 -11.7 0.22", "45 (5 O) 1.85 1.98 -10.4 -10.3 -10.6 -11.2 0.50", "46 (4 O) 1.83 1.88 17.7 17.7 18.3 19.1 0.64", "47 (4 O) 1.82 1.90 -15.9 -16.0 -16.7 -17.9 0.61", "48 (4 O) 1.84 1.89 19.6 19.6 20.4 21.8 0.34", "49 (5 O) 1.83 2.16 17.2 17.3 17.8 -18.5 0.96", "50 (4 O) 1.82 1.88 -19.0 -18.9 -19.8 -20.5 0.23", "51 (4 O) 1.81 1.91 18.0 18.0 18.8 20.1 0.40", "52 (4 O) 1.79 1.90 16.8 16.9 17.4 18.4 0.22", "53 (4 O) 1.81 1.86 11.6 11.5 12.0 12.5 0.84", "54 (5 O) 1.87 2.08 -3.2 3.2 -3.2 3.3 0.98", "55 (4 O) 1.81 1.94 -22.6 -22.7 -23.5 -23.7 0.34", "56 (5 O) 1.87 2.12 -14.6 -14.8 -15.1 -15.7 0.28", "57 (5 O) 1.81 2.01 22.8 22.9 23.8 24.8 0.93", "58 (4 O) 1.80 1.93 26.3 26.4 27.3 28.7 0.63", "59 (4 O) 1.83 1.87 -14.9 -14.9 -15.5 -16.4 0.80"], "mean_size_of_C_Q_MHz": {"all": {"r²SCAN": 16.9, "LAK": 17.0, "HSE06": 17.5, "semicore r²SCAN": 18.3}, "the 16 with 4 O": {"r²SCAN": 18.1, "LAK": 18.2, "HSE06": 18.9, "semicore r²SCAN": 19.8}, "the 8 with 5 O": {"r²SCAN": 14.4, "LAK": 14.5, "HSE06": 14.9, "semicore r²SCAN": 15.3}}}, "⁶⁷Zn": {"columns": "the atom (and its neighbours), its shortest and longest bonds in Å, C_Q in MHz in r²SCAN, LAK, HSE06 and semicore r²SCAN, and η in r²SCAN", "rows": ["60 (5 O) 1.93 2.21 -16.6 -16.9 -17.3 -16.2 0.74", "61 (5 O) 1.89 2.42 -24.6 -24.8 -25.6 -24.2 0.71", "62 (4 O) 1.90 2.07 19.3 19.7 19.8 19.9 0.59", "63 (4 O) 1.94 2.13 26.6 27.3 27.0 27.9 0.47", "64 (4 O) 1.90 2.08 21.2 21.5 21.6 21.2 0.42", "65 (5 O) 1.99 2.15 17.6 18.2 17.8 17.9 0.35", "66 (4 O) 1.91 2.12 16.9 17.3 17.4 17.5 0.59", "67 (4 O) 1.94 2.14 30.6 31.3 30.8 32.1 0.21", "68 (4 O) 1.92 2.16 33.0 33.6 33.5 34.0 0.57", "69 (5 O) 2.01 2.16 -12.2 -12.4 -12.4 -12.8 0.54", "70 (4 O) 1.95 2.12 19.5 19.9 20.1 20.5 0.47", "71 (4 O) 1.94 2.03 17.6 17.9 17.9 18.8 0.54"], "mean_size_of_C_Q_MHz": {"all": {"r²SCAN": 21.3, "LAK": 21.7, "HSE06": 21.8, "semicore r²SCAN": 21.9}, "the 8 with 4 O": {"r²SCAN": 23.1, "LAK": 23.6, "HSE06": 23.5, "semicore r²SCAN": 24.0}, "the 4 with 5 O": {"r²SCAN": 17.7, "LAK": 18.1, "HSE06": 18.3, "semicore r²SCAN": 17.8}}}, "¹⁷O": {"columns": "the atom (and its neighbours), its shortest and longest bonds in Å, C_Q in MHz in r²SCAN, LAK, HSE06 and semicore r²SCAN, and η in r²SCAN", "rows": ["72 (Ga2Zn2) 1.83 2.16 -3.12 -2.91 -3.29 -3.13 0.28", "73 (In2Ga) 1.84 2.28 5.20 4.88 5.39 5.21 0.63", "74 (In2Zn) 2.06 2.09 3.18 2.89 3.40 3.17 0.51", "75 (In3Zn) 2.04 2.23 1.28 1.19 1.42 1.27 0.70", "76 (In3Zn) 2.01 2.20 3.04 2.78 3.25 3.02 0.17", "77 (In3) 2.03 2.09 5.10 4.70 5.36 5.10 0.23", "78 (In3Ga) 1.85 2.46 3.21 3.00 3.34 3.20 0.25", "79 (Ga2) 1.81 1.83 4.89 4.60 5.05 4.90 0.35", "80 (In2Ga2) 1.90 2.41 3.61 3.46 3.69 3.62 0.89", "81 (InGa2Zn) 1.89 2.56 4.55 4.34 4.63 4.54 0.37", "82 (Ga2Zn) 1.79 1.95 4.02 3.79 4.18 4.03 0.84", "83 (In3) 2.10 2.14 5.33 4.94 5.61 5.32 0.24", "84 (InGa2) 1.86 2.17 5.15 4.89 5.35 5.16 0.53", "85 (In2Ga) 1.90 2.13 4.58 4.34 4.78 4.57 0.21", "86 (In3Ga) 1.85 2.25 -2.69 -2.56 -2.82 -2.70 0.83", "87 (In3) 2.03 2.12 4.94 4.60 5.22 4.94 0.91", "88 (In4) 2.23 2.33 -1.82 -1.67 -1.99 -1.82 0.67", "89 (InGaZn2) 1.94 2.17 3.50 3.32 3.63 3.49 0.97", "90 (In3Zn) 2.02 2.34 3.34 3.17 3.47 3.32 0.28", "91 (InGaZn) 1.84 2.11 4.28 3.98 4.47 4.29 0.56", "92 (Ga3) 1.88 1.93 5.40 5.12 5.56 5.42 0.32", "93 (In3Ga) 1.92 2.32 -1.73 -1.60 -1.84 -1.71 0.81", "94 (In2Ga) 1.96 2.09 4.86 4.53 5.07 4.85 0.83", "95 (InGaZn) 1.83 2.22 5.62 5.31 5.83 5.62 0.63", "96 (In3Ga) 2.00 2.26 -2.95 -2.71 -3.16 -2.93 0.37", "97 (InGaZn) 1.82 2.08 5.81 5.53 5.95 5.81 0.22", "98 (In2Ga) 1.82 2.12 5.42 4.96 5.71 5.42 0.58", "99 (In4) 2.06 2.18 -2.10 -1.95 -2.18 -2.09 0.83", "100 (In3Ga) 1.88 2.27 1.78 -1.67 1.92 1.78 0.97", "101 (InGaZn) 1.84 2.00 5.44 5.05 5.67 5.44 0.22", "102 (In3Zn) 1.94 2.23 3.19 3.11 3.21 3.16 0.19", "103 (In2Ga) 1.88 2.24 5.30 4.93 5.57 5.30 0.46", "104 (In3Ga) 1.92 2.44 3.17 2.91 3.43 3.17 0.21", "105 (In2Ga) 1.83 2.17 4.99 4.60 5.25 4.99 0.23", "106 (In2Ga2) 1.86 2.49 -3.11 -2.93 -3.27 -3.12 0.99", "107 (In3Zn) 2.02 2.30 2.08 -2.02 2.21 2.08 0.95", "108 (In3) 2.00 2.16 5.18 4.72 5.50 5.17 0.49", "109 (In2GaZn) 1.86 2.23 -1.46 -1.39 -1.56 -1.47 0.87", "110 (In2Ga) 1.85 2.25 5.11 4.79 5.33 5.09 0.32", "111 (InGa2) 1.83 2.12 3.39 3.13 3.56 3.40 0.25", "112 (In2GaZn) 1.99 2.26 2.11 2.00 2.23 2.12 0.87", "113 (In2Zn) 1.90 2.08 4.59 4.21 4.84 4.58 0.67", "114 (In3Zn) 2.09 2.22 3.65 3.42 3.83 3.63 0.70", "115 (In2Ga) 1.81 2.15 4.12 3.88 4.31 4.11 0.45", "116 (In4) 2.09 2.42 3.07 2.96 3.17 3.05 0.57", "117 (In3) 2.09 2.17 3.47 3.20 3.71 3.46 0.87", "118 (Ga2Zn) 1.85 1.97 3.70 3.47 3.85 3.71 0.29", "119 (InGaZn) 1.85 2.16 5.56 5.31 5.71 5.57 0.41", "120 (In2GaZn) 2.05 2.26 -2.63 -2.52 -2.75 -2.63 0.52", "121 (In2Ga) 1.80 2.17 5.67 5.23 5.95 5.67 0.10", "122 (In3) 2.05 2.20 3.94 3.62 4.17 3.95 0.75", "123 (InGaZn2) 1.85 2.39 -2.58 -2.41 -2.70 -2.60 0.42", "124 (In2Ga) 1.89 2.18 -2.88 -2.73 -3.01 -2.89 0.64", "125 (In3Ga) 1.95 2.37 2.16 1.99 2.27 2.15 0.78", "126 (InGaZn) 1.81 2.08 4.08 3.66 4.34 4.08 0.88", "127 (In2Zn2) 1.95 2.19 1.60 1.51 1.66 1.61 0.84", "128 (Ga2Zn2) 1.84 2.09 -2.46 -2.33 -2.61 -2.47 0.46", "129 (InGaZn) 1.86 2.16 3.44 3.23 3.56 3.44 0.90", "130 (In2Ga) 1.82 2.14 5.09 4.61 5.40 5.10 0.27", "131 (In2Ga) 1.91 2.11 6.03 5.59 6.32 6.02 0.41", "132 (In2GaZn) 1.94 2.18 -2.56 -2.55 -2.59 -2.55 0.47", "133 (InGa2Zn) 1.91 2.12 2.53 2.46 2.59 2.53 0.42", "134 (InGaZn2) 1.79 2.26 -2.50 -2.40 -2.58 -2.50 0.98", "135 (In2Ga2) 1.89 2.37 3.11 2.91 3.29 3.11 0.88", "136 (In2Ga2) 1.86 2.45 -2.79 -2.65 -2.91 -2.80 0.55", "137 (InGa2) 1.81 2.16 -4.00 -3.85 4.12 -4.01 0.96", "138 (In2Ga) 1.84 2.12 5.26 4.83 5.55 5.27 0.25", "139 (In3Ga) 1.87 2.27 -3.31 -3.17 -3.46 -3.30 0.97", "140 (In2Ga2) 1.87 2.39 2.48 2.35 2.56 2.50 0.81", "141 (In2Ga2) 1.86 2.51 3.62 3.51 3.69 3.61 0.47", "142 (In2Ga) 1.85 2.12 5.25 4.85 5.51 5.25 0.23", "143 (InGa2Zn) 1.92 2.37 2.88 2.71 3.01 2.88 0.82", "144 (InGaZn2) 1.87 2.20 -2.20 -2.15 -2.25 -2.21 0.06", "145 (In2Zn) 2.06 2.08 4.57 4.13 4.84 4.57 0.81", "146 (InGa2) 1.85 2.09 4.04 3.81 4.18 4.04 0.42", "147 (In2Ga) 1.81 2.15 4.85 4.45 5.06 4.83 0.74", "148 (InGa2) 1.83 2.24 4.16 3.88 4.38 4.17 0.16", "149 (InGaZn) 1.86 2.13 5.07 4.78 5.24 5.06 0.15", "150 (In2Ga) 1.83 2.19 3.50 3.26 3.67 3.49 0.80", "151 (In3) 2.00 2.16 5.28 4.85 5.56 5.27 0.13", "152 (In2GaZn) 2.01 2.15 1.84 1.75 1.98 1.84 0.24", "153 (InGaZn) 1.85 2.16 5.82 5.39 6.08 5.82 0.53", "154 (In3Ga) 1.87 2.40 -2.51 -2.31 -2.64 -2.51 0.35", "155 (Ga3) 1.85 1.87 4.73 4.36 4.95 4.75 0.22", "156 (In3) 2.09 2.13 4.64 4.18 4.95 4.64 0.14", "157 (In2GaZn) 1.88 2.58 2.56 -2.49 2.65 2.57 1.00", "158 (InGaZn) 1.81 2.05 3.60 3.31 3.82 3.59 0.79", "159 (In2Ga2) 1.98 2.19 3.25 3.03 3.43 3.24 0.53", "160 (In2Ga) 1.82 2.12 5.49 5.14 5.71 5.49 0.42", "161 (In2Zn) 1.91 2.12 4.87 4.34 5.17 4.86 0.20", "162 (InGa2Zn) 1.90 2.29 2.99 2.84 3.09 2.99 0.27", "163 (In2Zn2) 1.95 2.26 -1.00 0.96 -1.11 -1.01 0.97", "164 (In3Ga) 1.88 2.35 1.68 1.56 1.75 1.67 0.78", "165 (In3Ga) 1.92 2.18 2.20 2.09 2.31 2.18 0.62", "166 (In3Zn) 1.93 2.30 -2.08 -1.94 -2.18 -2.07 0.95", "167 (In2Ga) 1.83 2.14 4.85 4.46 5.13 4.86 0.21", "168 (In2GaZn) 1.82 2.34 -3.07 -2.84 -3.22 -3.09 0.36", "169 (InGa2) 1.88 2.17 3.81 3.65 3.94 3.81 0.31", "170 (In2Ga) 1.83 2.11 -4.27 -3.95 -4.52 -4.28 0.92", "171 (InGa2Zn) 1.88 2.42 4.63 4.46 4.77 4.62 0.48", "172 (In3Zn) 1.93 2.27 1.83 1.74 1.84 1.82 0.40", "173 (In3Ga) 1.81 2.61 -3.08 -2.90 -3.21 -3.08 0.65"], "mean_size_of_C_Q_MHz": {"all": {"r²SCAN": 3.69, "LAK": 3.45, "HSE06": 3.86, "semicore r²SCAN": 3.69}, "the 51 with 3 metals": {"r²SCAN": 4.69, "LAK": 4.35, "HSE06": 4.91, "semicore r²SCAN": 4.68}, "the 50 with 4 metals": {"r²SCAN": 2.65, "LAK": 2.51, "HSE06": 2.77, "semicore r²SCAN": 2.65}}}, "run_times": ["r²SCAN ground state, with core levels and field gradients, in VASP (174 atoms): 734 s on 16 vCPUs (AMD EPYC).", "LAK ground state, with core levels and field gradients, in VASP (174 atoms): 875 s on 16 vCPUs (AMD EPYC).", "HSE06 ground state, with core levels and field gradients, in VASP (174 atoms): 3,494 s on 16 vCPUs (AMD EPYC).", "semicore r²SCAN ground state, with core levels and field gradients, in VASP (174 atoms): 3,057 s on 16 vCPUs (AMD EPYC)."]}